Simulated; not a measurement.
{"formula": "AuGaSe2", "space_group": "Cc", "property": "refractive index and optical absorption", "method": {"name": "r²SCAN+rVV10 by independent particles, moved to HSE06's gap, without excitons, local fields, phonons or spin–orbit coupling", "program": "dft", "known_error": "In our tests on 54 crystals with direct gaps over 1.2 eV, it missed the refractive index measured below the gap by 3% on average, while Abbe numbers were about a quarter too high, and absorption near the edge was often only half the measured."}, "notes": ["If p, d or f levels of Au form a band edge, spin–orbit coupling mixes them, which can brighten a weak or forbidden transition, though not one that parity forbids, and can shrink the spread between polarisations.", "The onsets share the error of HSE06's gap. In our tests on 150 semiconductors to which it gave 1 to 4 eV, HSE06 missed the measured gap by 0.3 eV on average, and was up to about 1 eV too narrow in ionic ones.", "Coordinates of k are in the reciprocal axes of the conventional cell.", "The remaining notes are on the crystal's structure and ground state.", "The gap in r²SCAN+rVV10 is typically 20 to 30% too narrow, by our tests."], "caution": "Some of these results are doubtful; see the notes after them.", "structure": {"cell": {"a": 9.032, "b": 8.814, "c": 6.415, "beta": 131.82}, "sites": [["Au", "4a", 0, 0.0166, 0], ["Ga", "4a", 0.0891, 0.3811, 0.4598], ["Se", "4a", 0.1682, 0.3662, 0.1684], ["Se", "4a", 0.2617, 0.1699, 0.794]], "relaxed_in": "r²SCAN+rVV10", "starting_structure": "a calculated one, made by putting other elements into a structure from the Materials Project or the Crystallography Open Database and relaxing it with the learned potential PET-OMat"}, "values": {"refractive_index_at_long_wavelengths": 2.88, "electronic_permittivity": 8.28, "refractive_index_at_589_nm": 3.21, "refractive_index_at_589_nm_by_polarisation": {"at 30° from c": 3.11, "along b": 3.22, "at 12° from a": 3.28}, "birefringence_at_long_wavelengths": 0.199, "birefringence_at_589_nm": 0.174, "abbe_number": null, "onset_of_direct_absorption_at_1_per_μm_eV": 2.46, "onset_above_band_gap_eV": 0.63, "onset_of_direct_absorption_at_10_per_μm_eV": 2.88, "direct_absorption_at_589_nm_per_μm": 0, "efficiency_of_an_ideal_solar_cell_0.5_μm_thick_by_direct_absorption_percent": 11.4}, "ground_state": {"method": "r²SCAN+rVV10", "program": "dft", "energy_above_hull_meV_per_atom": 43, "magnetic_order": "none"}, "notes_on_the_results": {"notes": ["Every transition is moved up by 0.51 eV, which makes the least direct gap 2.13 eV, as in HSE06. The band gap in HSE06 is 1.83 eV, and without phonons nothing is absorbed between the two.", "The transition across r²SCAN+rVV10's least direct gap, at the zone-boundary point k = (0, 1, 0), is weak: its Kane energy 2|p|²/m is 0.37 eV, as a mean over polarisations. The first transition at that point whose mean Kane energy is 1 eV or more lies 0.32 eV higher.", "Direct absorption that is under 1 per μm, but can still matter in a thick piece, begins at the least direct gap of 2.13 eV.", "Some polarisation reaches 1 per μm at 2.35 eV, and at 2.71 eV all of them do, a spread of 0.35 eV. The first polarisation lies along b and the last nearly perpendicular to the bc plane, 90° apart.", "Up to 9 eV, the mean ε₂, smoothed by 0.1 eV, has a peak of 15 at 4.2 eV.", "The mean index rises by 0.3550 from 656 to 486 nm, for an Abbe number of 6.2, which doesn't count, since the crystal absorbs at or near those wavelengths.", "Sunlight (AM1.5G) offers 18.8 mA/cm² above the band gap of 1.83 eV, of which a film 500 nm thick on a mirror, with no reflection at its front, absorbs 8.2 by direct transitions. With only the radiative loss of a perfect absorber with that gap, a film's efficiency would be 11.4%.", "Spin–orbit coupling, which is left out, narrows the least direct gap by 0.08 eV, and may move the onsets by as much. The absorption at 589 nm could then be much stronger."]}, "run_times": {"this_property": ["HSE06 single point with band energies (8 atoms, 75 k-points, bands at 4 k-points): 27 s on 16 vCPUs (AMD EPYC).", "r²SCAN+rVV10 single point with independent-particle optics (8 atoms, 96 k-points, 100 bands, k·p interpolation between the k-points): 53 s on 4 vCPUs (AMD EPYC).", "r²SCAN+rVV10 single point with independent-particle optics (8 atoms, 96 k-points, 1 k-point for the optics, 15 empty bands): 31 s on 4 vCPUs (AMD EPYC).", "Together these used 13 vCPU-minutes."]}}